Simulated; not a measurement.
{"formula": "AgGaGeS4", "space_group": "I-4", "property": "point defect", "of": {"defect": "Ga on Ag's site"}, "method": {"name": "HSE06 supercell at one k-point, with the atoms held where r²SCAN left them after a search in PBEsol, and corrected for its size", "program": "VASP 6.6.1, with our DFT code for the band gap and the permittivities, and pydefect 0.10.1 for the correction"}, "notes": ["Charges from +2 to 0 were calculated, in a supercell of 56 atoms whose images lie 11.5 Å apart. There, at one mean-value k-point, away from Γ, VASP relaxed eleven defect structures with PBEsol, and then, with r²SCAN, the best at each charge that the defect held. A relaxation stops, often at its first step in the second functional, once it is predicted to gain under 4 meV more in the first or 8 meV in the second, and that gain is counted. One that runs out of steps may have up to 50 meV left. The size correction (after Kumagai and Oba) uses a static permittivity of 8.4 to 8.8 by axis.", "Only the nearest neighbours are listed, so longer bonds may be left out.", "The remaining notes are on the crystal's structure and ground state.", "r²SCAN puts Cu's and Ag's filled d levels too high, so such a compound's gap is typically 0.6 to 1.1 eV too narrow, and can close."], "caution": "Some of these results are doubtful; see the notes after them.", "values": {"host_band_gap_eV": 3.07, "stable_charges": [2, 0], "further_charges_may_be_stable": true, "transition_levels": [{"charges": "+2/0", "above_valence_band_eV": 1.75, "below_conduction_band_eV": 1.32}]}, "structure": {"cell": {"a": 5.737, "c": 9.675}, "sites": [["Ag", "2a", 0, 0, 0], ["Ga", "2b", 0, 0, 0.5], ["Ge", "2c", 0, 0.5, 0.25], ["S", "8g", 0.2187, 0.2435, 0.3646]], "relaxed_in": "r²SCAN", "starting_structure": "a calculated one from the Alexandria database"}, "ground_state": {"method": "r²SCAN", "program": "our DFT code", "energy_above_hull_meV_per_atom": 0, "magnetic_order": "none"}, "notes_on_the_results": {"notes": ["VASP then ran HSE06 on three of the defect's structures and on the perfect cell, with the atoms held. Those are the states that were stable in r²SCAN or might become so, and the hybrid hasn't tested any other charge. The valence-band top is the perfect cell's highest level, moved by r²SCAN's step from its k-point to the true top, and the gap of 3.1 eV is HSE06's by our DFT code.", "As the Fermi level rises through the gap, the defect's charge goes from +2 to 0. (+2/0) lies 1.75 eV above the valence-band top and 1.32 eV below the conduction-band bottom. It takes more than one electron at once, but there the charge +1 lies 0.01 eV higher, so near that a negative U isn't shown. No negative state was found to be stable in the gap.", "Counting from the valence-band top, the study from r²SCAN's energies, in the same gap, has (+2/+1) at 1.70 eV; (+1/0) at 1.80 eV.", "At a charge of +2, it has 4 S at 2.35 Å, where Ag had 4 S at 2.55 Å. At a charge of 0, it has 4 S at 2.65 to 2.82 Å, where Ag had 4 S at 2.55 Å, and lies 0.6 Å off the site.", "No run was made at a negative charge, since the search stops where PBEsol shows no level of the defect's own for more electrons, so such a state isn't ruled out.", "HSE06 often makes so wide a gap too narrow, by a few tenths of an eV or, in the widest, by over 2 eV, so levels may lie further from one edge or both than is given, and one just inside the true gap may be missed.", "The remaining notes are on the crystal's structure and ground state.", "Learned potentials relaxed some other structures of this formula and put them higher, and DFT didn't calculate them, so one may still be lower."], "on_the_method": {"known_error": "This sort of defect wasn't checked systematically, but donors' levels deeper than 0.1 eV were 0.3 eV from measured ones on average, and anion vacancies' 0.5 eV."}}, "run_times": {"this_property": ["Our DFT code, r²SCAN single point (7 atoms, 4×4×4 k-mesh): 5 s on 4 vCPUs (AMD EPYC).", "Our DFT code, HSE06 single point with band energies (7 atoms, 4×4×4 k-mesh, bands at 3 k-points): 47 s on 16 vCPUs (AMD EPYC).", "Our DFT code, r²SCAN single point with band energies (7 atoms, 5×5×5 k-mesh, bands at 4 k-points): 8 s on 4 vCPUs (AMD EPYC).", "Our DFT code, r²SCAN DFPT Γ-point phonons, permittivity and Born charges with their ground state (7 atoms, 5×5×5 k-mesh, further k-points of its own for the field's response): 24 s on 16 vCPUs (AMD EPYC).", "pydefect, finite-size charge corrections, 10 runs: 2 to 3 s each on 4 vCPUs, summing to 25 s.", "Its runs, timed or not, include those on the perfect crystal, and the semilocal search for the defect's structures."]}}